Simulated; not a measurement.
{"formula": "La3PuO8", "space_group": "Cmcm", "property": "relaxed structure and formation energy", "method": {"name": "r²SCAN", "program": "dft", "known_error": "On compounds of Pa to Cm in our tests, with or without rVV10, it missed over 50 measured formation enthalpies by 0.07 to 0.08 eV per atom and 147 volumes by 2.2% on average."}, "notes": ["A learned potential took the relaxation's first steps, and DFT finished it. No distortion of lower symmetry was looked for, except any that an order of spins or orbitals brings, so the crystal may be unstable against one.", "The values with spin–orbit coupling rest on a further run, with no atom moved and the spins started along c. All the others leave it out. With Pa to Cm we haven't tested the coupling's effect on the formation energy against measurement, and it can differ much between functionals and between programs.", "The hull is built from a list of measured and predicted phases of these elements, in the same method. Most of those were relaxed by a learned potential and then loosely by DFT, which in a few left the potential's cell as it was.", "In our tests the cohesive energies of Th to Cm missed by up to 1 eV per atom.", "The density takes Pu's mass number as 244.", "A label such as La1 counts that element's sites, in the structure's order.", "Our list of phases has no other structure of this formula, so none was compared.", "A partly filled 5f shell has several states in r²SCAN, and a calculation can end in one that is up to 0.1 eV per atom above the lowest, with another gap and another ranking of the magnetic orders.", "The moments on plutonium are the spins alone, without the orbital moment, which opposes the spin and is usually as large or larger. The real moments on plutonium, and their order, may be quite different, or they may vanish.", "Plutonium has no stable isotope, so this crystal is radioactive.", "Its gap is called direct or indirect in the zone of the magnetic cell, which is twice as large as the crystal's primitive cell and folds its bands. r²SCAN puts the filled 5f levels of plutonium too high and the empty ones too low, so the real gap may be much wider than r²SCAN's, as it was by 1.5 to 2 eV in our tests of three dioxides.", "With spin–orbit coupling a gap in r²SCAN is usually too narrow, so it needn't be nearer the real one than the gap without.", "r²SCAN can choose the wrong magnetic order, or give one to a crystal that really has none."], "caution": "Some of these results are doubtful; see the notes after them.", "structure": {"cell": {"a": 8.903, "b": 12.454, "c": 6.422}, "sites": [["La", "4c", 0, 0.1027, 0.25], ["La", "8g", 0.218, 0.3921, 0.25], ["Pu", "4c", 0, 0.6852, 0.25], ["O", "4c", 0, 0.5262, 0.25], ["O", "4c", 0, 0.8429, 0.25], ["O", "8e", 0.1614, 0, 0], ["O", "8f", 0, 0.3067, 0.0573], ["O", "8g", 0.2274, 0.6941, 0.25]], "relaxed_in": "r²SCAN", "before_relaxation": {"source": "a guess, made by putting other elements into another crystal's structure, and relaxing or resizing it with learned potentials", "space_group": "Cmcm", "cell": {"a": 8.855, "b": 12.473, "c": 6.458}, "sites": [["La", "4c", 0, 0.1014, 0.25], ["La", "8g", 0.2177, 0.392, 0.25], ["Pu", "4c", 0, 0.6849, 0.25], ["O", "4c", 0, 0.526, 0.25], ["O", "4c", 0, 0.8428, 0.25], ["O", "8e", 0.1618, 0, 0], ["O", "8f", 0, 0.3083, 0.0564], ["O", "8g", 0.2289, 0.6945, 0.25]]}}, "values": {"formation_energy_eV_per_atom": -3.314, "energy_above_hull_meV_per_atom": 0, "cohesive_energy_eV_per_atom": 6.46, "band_gap_eV": 1.9, "gap_is_direct": true, "least_direct_gap_eV": 1.9, "density_g_per_cm3": 7.36, "volume_Å3_per_atom": 14.83, "magnetic_order": "antiferromagnetic", "kind_of_order_is_decided_in_this_method": true, "net_moment_μB_per_formula_unit": 0.0, "formation_energy_with_spin_orbit_eV_per_atom": -3.37, "band_gap_with_spin_orbit_eV": 1.53, "dimensions_of_bonding": 3, "is_polar": false, "nearest_neighbours_Å": {"Pu–O": 1.96, "La–O": 2.35}, "neighbours": {"La1": "8 O (4 at 2.51, 2 at 2.68 and 2 at 2.83 Å) [3 more O at 3.24 to 3.28 Å]", "La2": "7 O at 2.35 to 2.58 Å [2 more O at 3.39 Å]", "Pu": "6 O (1 at 1.96, 3 at 1.98 and 2 at 2.03 Å) [PuO₆ octahedron, angles 87 to 93°]", "O1, O2 and O5": "1 Pu at 1.96 to 2.03 Å and 2 La at 2.51 to 2.68 Å", "O3": "4 La (2 at 2.35 and 2 at 2.51 Å)", "O4": "1 Pu at 1.98 Å and 3 La (2 at 2.54 and 1 at 2.83 Å)"}, "shortest_distances_of_other_pairs_Å": {"La–Pu": 3.6, "La–La": 3.63}, "lowest_mixture_of_other_formulas": [{"formula": "La2PuO6", "space_group": "C2/c", "share_of_atoms": 0.562, "formation_energy_eV_per_atom": -3.366, "structure_is_by_analogy": true}, {"formula": "La6PuO12", "space_group": "R-3", "share_of_atoms": 0.396, "formation_energy_eV_per_atom": -3.582, "structure_is_by_analogy": true}, {"formula": "O2", "space_group": "C2/m", "share_of_atoms": 0.042, "formation_energy_eV_per_atom": -0.028, "structure_is_from": "the Materials Project"}], "energy_above_that_mixture_meV_per_atom": -1}, "notes_on_the_results": {"notes": ["Through its 8 O, La1 shares faces with 2 La, edges with 4 La, and corners with 4 La and 4 Pu. Through its 7 O, La2 shares faces with 2 La, edges with 1 La and 1 Pu, and corners with 5 La and 3 Pu. Through its 6 O, Pu shares edges with 2 La, and corners with 10 La.", "The formation energy is relative to double hcp La, distorted δ-Pu (not its usual form, antiferromagnetic in r²SCAN, unlike the real metal) and O₂ molecules.", "The relaxed crystal is itself among the listed phases, one built by analogy with a form of La₃ReO₈.", "Its band edges weren't searched for again with spin–orbit coupling, so its gap with that may be too wide."]}, "run_times": {"relaxation_and_ground_state": ["The learned potential PET-OMat, first guess at the structure, which DFT may not use (24 atoms): 10 s on 4 vCPUs (AMD EPYC).", "r²SCAN single point, 7 runs (24 atoms): from 16 s (3×3×3 k-mesh, light settings) to 67 s (32 k-points, spin-polarised, light settings) on 4 vCPUs, summing to 5.5 min.", "r²SCAN single point, 15 runs (spin-polarised): from 20 s (48 atoms, 12 k-points, light settings) to 4.5 min (48 atoms, 72 k-points) on 16 vCPUs, summing to 15 min.", "r²SCAN relaxation (24 atoms, 36 k-points, spin-polarised, 8 steps): 99 s on 16 vCPUs (AMD EPYC).", "r²SCAN single point with band energies, 4 runs (48 atoms, spin-polarised): from 1.9 min (12 k-points, bands at 13 k-points) to 9.7 min (72 k-points, bands at 95 k-points) on 16 vCPUs, summing to 20 min.", "r²SCAN+SOC single point with band energies (48 atoms, 12 k-points, bands at 13 k-points): 13 min on 16 vCPUs (AMD EPYC).", "Together these used 14 vCPU-hours."]}}